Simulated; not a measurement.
{"formula": "Y2Mg3Ga4", "space_group": "Cmce", "property": "relaxed structure and formation energy", "method": {"name": "r²SCAN", "program": "dft", "known_error": "On alloys and other crystals with few anions or none in our tests, it missed measured formation enthalpies by 0.05 eV per atom and volumes by 1.5% on average. Its competing phases and elements may have used any of our builds. Put on one zero, their energies agreed within 0.13 meV per atom in nine of ten, but about one magnetic run in fifty ended in another state."}, "notes": ["A learned potential took the relaxation's first steps, and DFT finished it. No distortion of lower symmetry was looked for, except any that an order of spins or orbitals brings, so the crystal may be unstable against one.", "The hull is built from a list of measured and predicted phases of these elements, in the same method. Most of those were relaxed by a learned potential and then loosely by DFT, which in a few left the potential's cell as it was.", "In our tests the cohesive energies of 22 transition metals missed by 0.4 eV per atom on average, and a compound carries its elements' errors in proportion.", "The states at the Fermi level are averaged over about 0.1 eV.", "A label such as Mg1 counts that element's sites, in the structure's order.", "The formation energy is relative to hcp Y (ferromagnetic in r²SCAN, unlike the real metal; the moments lower that metal by about 40 meV per Y atom), hcp Mg and α-Ga.", "Our list of phases has no other structure of this formula, so none was compared."], "structure": {"cell": {"a": 6.006, "b": 16.431, "c": 7.614}, "sites": [["Y", "8f", 0, 0.0979, 0.4011], ["Mg", "4a", 0, 0, 0], ["Mg", "8e", 0.25, 0.2652, 0.25], ["Ga", "8e", 0.25, 0.4338, 0.25], ["Ga", "8f", 0, 0.1646, 0.0203]], "relaxed_in": "r²SCAN", "before_relaxation": {"source": "a calculated one from the Alexandria database", "space_group": "Cmce", "cell": {"a": 6.041, "b": 16.523, "c": 7.671}, "sites": [["Y", "8f", 0, 0.0977, 0.402], ["Mg", "4a", 0, 0, 0], ["Mg", "8e", 0.25, 0.2653, 0.25], ["Ga", "8e", 0.25, 0.4337, 0.25], ["Ga", "8f", 0, 0.1648, 0.0223]]}}, "values": {"formation_energy_eV_per_atom": -0.403, "energy_above_hull_meV_per_atom": 113, "cohesive_energy_eV_per_atom": 3.15, "band_gap_eV": 0.0, "states_at_fermi_level_per_eV_per_atom": 0.43, "unenhanced_sommerfeld_coefficient_mJ_per_K2_per_mol_of_atoms": 1.01, "density_g_per_cm3": 4.68, "volume_Å3_per_atom": 20.87, "magnetic_order": "none", "dimensions_of_bonding": 3, "is_polar": false, "nearest_neighbours_Å": {"Mg–Ga": 2.66, "Y–Ga": 3.1}, "neighbours": {"Y": "7 Ga (3 at 3.10, 2 at 3.25 and 2 at 3.29 Å), 7 Mg at 3.34 to 3.79 Å and 3 Y (1 at 3.55 and 2 at 3.78 Å)", "Mg1": "6 Ga (4 at 2.66 and 2 at 2.71 Å) and 6 Y (2 at 3.45 and 4 at 3.49 Å) [icosahedron]", "Mg2": "5 Ga (1 at 2.77, 2 at 2.80 and 2 at 2.84 Å), 2 Mg at 3.00 Å and 4 Y (2 at 3.34 and 2 at 3.79 Å)", "Ga1": "3 Mg (2 at 2.66 and 1 at 2.77 Å), 4 Ga (2 at 3.00 and 2 at 3.02 Å) and 4 Y (2 at 3.10 and 2 at 3.29 Å)", "Ga2": "5 Mg (1 at 2.71, 2 at 2.80 and 2 at 2.84 Å), 2 Ga at 3.02 Å and 3 Y (1 at 3.10 and 2 at 3.25 Å)"}, "lowest_mixture_of_other_formulas": [{"formula": "YGa2", "space_group": "P6/mmm", "share_of_atoms": 0.667, "formation_energy_eV_per_atom": -0.773, "structure_is_from": "the Materials Project"}, {"formula": "Mg", "share_of_atoms": 0.333}], "energy_above_that_mixture_meV_per_atom": 113}, "notes_on_the_results": {"notes": ["No lower state came from starting with parallel or opposed spins."]}, "run_times": {"relaxation_and_ground_state": ["The learned potential PET-MAD, first guess at the structure, which DFT may not use (18 atoms): 11 s on 4 vCPUs (AMD EPYC).", "r²SCAN single point, 2 runs (18 atoms): 17 s (96 k-points, light settings) and 46 s (24 k-points, spin-polarised) on 4 vCPUs (Intel Xeon).", "r²SCAN single point, 8 runs: from 5 s to 39 s (both of those: 18 atoms, 96 k-points, spin-polarised, light settings) on 16 vCPUs, summing to 2.5 min.", "r²SCAN relaxation (18 atoms, 120 k-points, 6 steps): 18 s on 16 vCPUs (Intel Xeon).", "r²SCAN single point with band energies (18 atoms, 144 k-points, bands at 116 k-points): 11 s on 16 vCPUs (AMD EPYC).", "Together these used 52 vCPU-minutes."]}}